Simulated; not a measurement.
{"formula": "CuGaTeS", "space_group": "Cc", "property": "point defect", "of": {"defect": "Si on Ga's site"}, "method": {"name": "r²SCAN supercell at one k-point, searched from several starting structures in PBEsol, corrected for its size, and set against HSE06's band edges", "program": "VASP 6.6.1, with our DFT code for the band edges and the permittivity, and pydefect 0.10.1 for the correction"}, "notes": ["Charges from +1 to −1 were calculated, in a supercell of 48 atoms whose images lie 10.6 Å apart. There, at one mean-value k-point, away from Γ, VASP relaxed eleven defect structures with PBEsol, and then, with r²SCAN, the best at each charge that the defect held. A relaxation stops, often at its first step in the second functional, once it is predicted to gain under 4 meV more in the first or 8 meV in the second, and that gain is counted. One that runs out of steps may have up to 50 meV left. The size correction (after Kumagai and Oba) uses a static permittivity of 11.8 to 12.9 by axis.", "The remaining notes are on the crystal's structure and ground state.", "r²SCAN puts Cu's and Ag's filled d levels too high, so such a compound's gap is typically 0.6 to 1.1 eV too narrow, and can close."], "caution": "Some of these results are doubtful; see the notes after them.", "values": {"host_band_gap_eV": 1.62, "stable_charges": [1, 0, -1], "transition_levels": [{"charges": "+1/0", "above_valence_band_eV": 1.44, "below_conduction_band_eV": 0.19}, {"charges": "0/-1", "above_valence_band_eV": 1.45, "below_conduction_band_eV": 0.17}], "formation_energy_with_fermi_level_at_valence_band_top_eV": {"+1": 0.1, "0": 1.54, "-1": 2.99}, "formation_energy_with_fermi_level_in_mid_gap_eV": 0.91, "growth_for_these_energies": {"favours_the_defect": "most", "chemical_potentials_from_elements_at_0_K_eV": {"Si": -0.28, "Ga": -0.82}, "in_equilibrium_with": ["the phases into which the crystal would decompose, in its place", "solid CuGaS₂ from the Materials Project", "solid Cu₄Si from our own calculations", "solid SiS₂ from the Materials Project", "solid Cu₅Si₂S₇ (structure by analogy)"]}, "unpaired_electrons": {"+1": 0, "0": 1, "-1": 0}, "capture_of_a_carrier": {"charge_before": 0, "captures": "hole", "zero_phonon_line_eV": 1.44, "relaxation_energy_eV": 0.49, "mean_phonon_energy_meV": 23, "huang_rhys_factor": 20.8, "classical_barrier_to_nonradiative_capture_eV": 0.46, "emission_peak_if_radiative_eV": 0.95, "emission_width_at_300_K_eV": 0.39}}, "structure": {"cell": {"a": 8.021, "b": 8.025, "c": 6.854, "beta": 124.91}, "sites": [["Cu", "4a", 0, 0.1517, 0], ["Ga", "4a", 0.0433, 0.3916, 0.4996], ["Te", "4a", 0.1456, 0.1189, 0.7502], ["S", "4a", 0.1524, 0.3752, 0.2495]], "relaxed_in": "r²SCAN", "starting_structure": "a calculated one from the Open Quantum Materials Database"}, "ground_state": {"method": "r²SCAN", "program": "our DFT code", "energy_above_hull_meV_per_atom": 40, "magnetic_order": "none"}, "notes_on_the_results": {"notes": ["Aligned by the mean electrostatic potential, HSE06's valence-band top lies 0.53 eV below r²SCAN's, and its conduction-band bottom 0.17 eV above r²SCAN's, whose gap is 0.92 eV with the supercell's settings. These values leave out spin–orbit coupling, which narrows the ground state's gap by 0.03 eV. Unless it is said below, a deep level stays put while those edges move, so its depth changes by that edge's shift.", "At a charge of +1, it has 2 S at 2.21 Å and 2 Te at 2.55 Å, where Ga had 2 S at 2.34 Å and 2 Te at 2.61 Å. At a charge of 0, with one unpaired electron and 60% of the atoms' spin on one Si and two S, it has 2 S at 2.33 to 2.39 Å and 2 Te at 2.63 to 2.66 Å, where Ga had 2 S at 2.34 Å and 2 Te at 2.61 Å. At a charge of −1, it has 2 S at 2.42 to 2.59 Å and 2 Te at 2.78 to 2.81 Å, where Ga had 2 S at 2.34 Å and 2 Te at 2.61 Å, and lies 0.5 Å off the site.", "These energies put the crystal 40 meV per atom above its competing phases of other formulas, so it is taken as level with them, which narrows the chemical potentials' range or fixes them.", "At a charge of 0 the defect can capture a hole from the valence-band top, which frees 1.44 eV. The atoms then move, by 3.9 amu^½ Å in mass-weighted distance, and give 0.49 eV to phonons, so the emission peaks at 0.95 eV. Of that relaxation, 0.03 eV is the correction for the cell's size, mostly for the ions' polarisation beyond it. The motion and its forces are only those within the cell. By the forces that set off that motion, the phonons' mean energy is 23 meV, and so the Huang–Rhys factor is 21. That makes the band 0.25 eV wide at half its height in the cold, and 0.39 eV at 300 K. The two states' parabolas cross 0.46 eV up, which is the classical barrier to capture without light. Any error in HSE06's gap passes into these energies. Stiff modes rule the phonons' mean energy, so the Huang–Rhys factor is a lower bound. In our tests in GaN, this method's emission peaks were 0.15 to 0.9 eV too low.", "These further numbers aren't settled. At a charge of 0 the search for a trapped electron found one that is bound by 0.22 eV, but only 20% of it lies on its leading atom. The distortion that traps the electron costs 0.51 eV, so that its light would peak at 0.90 eV.", "The charge 0 is stable by only 0.01 eV, which is within this method's error, so it may not be stable at all. Only the nearest neighbours are listed, so longer bonds may be left out."], "on_the_method": {"known_error": "Twenty donors' levels were 0.15 eV from measured ones on average, but the seven deeper than 0.1 eV were 0.4 off and the worst 1.4; formation energies were 0.5 eV off for Schottky and Frenkel pairs, nearly all in halides, and a like calculation of neutral oxygen vacancies was 0.8 eV off."}}, "run_times": {"this_property": ["Our DFT code, r²SCAN single point (8 atoms, 60 k-points): 13 s on 4 vCPUs (AMD EPYC).", "Our DFT code, HSE06 single point with band energies (8 atoms, 80 k-points, bands at 4 k-points): 2.7 min on 16 vCPUs (AMD EPYC).", "Our DFT code, r²SCAN single point with band energies (8 atoms, 5×5×5 k-mesh, bands at 4 k-points): 18 s on 4 vCPUs (AMD EPYC).", "Our DFT code, r²SCAN DFPT Γ-point phonons, permittivity and Born charges with their ground state (8 atoms, 128 k-points, further k-points of its own for the field's response): 3.0 min on 16 vCPUs (AMD EPYC).", "pydefect, finite-size charge corrections, 20 runs: 2 to 4 s each on 4 vCPUs, summing to 48 s.", "Its runs, timed or not, include those on the perfect crystal, and any on an element, but not those behind its hull of competing phases."]}}